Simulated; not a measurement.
{"formula": "C21H14O2Se", "space_group": "P1", "property": "band gap", "method": {"name": "HSE06, without phonons or spin–orbit coupling, but for the values that name the coupling", "program": "dft", "known_error": ""}, "notes": ["Coordinates of k are in the reciprocal axes of the conventional cell."], "values": {"band_gap_eV": 3.1, "gap_type": "indirect, but nearly direct", "valence_top_at": "zone-boundary point k = (0.5, −0.5, 0)", "conduction_bottom_at": "zone-boundary point k = (0.5, 0, −0.5)", "least_direct_gap_eV": 3.13, "least_direct_gap_at": "zone-boundary point k = (0.5, 0, −0.5)", "band_gap_with_spin_orbit_eV": 3.1}, "structure": {"cell": {"a": 5.898, "b": 8.062, "c": 8.424, "alpha": 91.93, "beta": 102.63, "gamma": 95.43}, "sites": [["C", "1a", 0, 0, 0], ["C", "1a", 0.0289, 0.7687, 0.5724], ["C", "1a", 0.0262, 0.5752, 0.3469], ["C", "1a", 0.076, 0.8432, 0.011], ["C", "1a", 0.145, 0.1363, 0.0859], ["C", "1a", 0.2333, 0.712, 0.6575], ["C", "1a", 0.2311, 0.5196, 0.4327], ["C", "1a", 0.2946, 0.8211, 0.1087], ["C", "1a", 0.3383, 0.5904, 0.5867], ["C", "1a", 0.3604, 0.1156, 0.1833], ["C", "1a", 0.373, 0.6563, 0.1135], ["C", "1a", 0.4398, 0.957, 0.199], ["C", "1a", 0.4438, 0.1475, 0.7394], ["C", "1a", 0.5315, 0.0937, 0.6081], ["C", "1a", 0.5627, 0.2785, 0.8459], ["C", "1a", 0.6591, 0.9263, 0.3039], ["C", "1a", 0.7199, 0.7675, 0.3145], ["C", "1a", 0.7405, 0.1726, 0.5832], ["C", "1a", 0.7723, 0.3555, 0.8206], ["C", "1a", 0.8622, 0.3037, 0.6901], ["C", "1a", 0.9273, 0.7045, 0.4135], ["H", "1a", 0.0898, 0.2604, 0.0748], ["H", "1a", 0.3117, 0.7635, 0.7796], ["H", "1a", 0.3084, 0.4216, 0.3786], ["H", "1a", 0.28, 0.0866, 0.7577], ["H", "1a", 0.4719, 0.2225, 0.2477], ["H", "1a", 0.4995, 0.5479, 0.6524], ["H", "1a", 0.4361, -0.0084, 0.5264], ["H", "1a", 0.4913, 0.3221, 0.9458], ["H", "1a", 0.8704, 0.4561, 0.9033], ["H", "1a", 0.8311, 0.0187, 0.9248], ["H", "1a", 0.9469, 0.862, 0.629], ["H", "1a", 0.945, 0.5209, 0.2262], ["H", "1a", 0.9709, 0.7353, 0.9436], ["H", "1a", 1.0262, 0.3648, 0.6727], ["O", "1a", 0.2724, 0.5316, 0.0353], ["O", "1a", 0.5832, 0.6395, 0.2177], ["Se", "1a", 0.8759, 0.1117, 0.4047]], "relaxed_in": "r²SCAN+rVV10", "starting_structure": "a measured one from the Crystallography Open Database"}, "ground_state": {"method": "r²SCAN+rVV10", "program": "dft", "energy_above_hull_meV_per_atom": 212, "band_gap_eV": 2.4, "magnetic_order": "none"}, "notes_on_the_results": {"notes": ["Spin–orbit coupling doesn't change the gap in r²SCAN on this structure, and so is taken not to change HSE06's.", "The remaining notes are on the crystal's structure and ground state.", "Its volume ends 7% smaller than in the measured structure from which it began. The calculation leaves out thermal and zero-point expansion."]}, "run_times": {"this_property": ["HSE06 single point with band energies (38 atoms, 32 k-points, bands at 4 k-points): 28 s on 32 vCPUs (AMD EPYC).", "r²SCAN single point, 2 runs (38 atoms): 10 s (24 k-points) and 22 s (112 k-points) on 16 vCPUs (AMD EPYC).", "r²SCAN single point with band energies, 2 runs (38 atoms, 24 k-points): 14 s (bands at 30 k-points) and 24 s (bands at 106 k-points) on 16 vCPUs.", "r²SCAN+SOC single point with band energies (38 atoms, 24 k-points, with a search for the band edges over many further k-points): 98 s on 16 vCPUs (AMD EPYC).", "Together these used 60 vCPU-minutes.", "Of these, the runs added for a study of the band edges with spin–orbit coupling (methods run: r²SCAN, r²SCAN+SOC) used 45 vCPU-minutes.", "A calculation may also rest on runs that weren't added for it."]}}